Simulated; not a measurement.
{"formula": "Cs2KU2O7", "space_group": "Cmcm", "property": "electric field gradients and quadrupole couplings", "method": {"name": "r²SCAN+U (U = 1 eV on uranium)", "program": "dft", "known_error": "In our tests on 74 crystals, none a known magnet or with a U, 83 quadrupole couplings lay typically 10% from the measured ones, but small ones can be far off, and in four salts with nearly degenerate d orbitals Fe's Mössbauer splittings were mostly 1.6 to 3 times too large."}, "notes": ["The gradients are for atoms at rest. Vzz is the tensor's principal value of largest size. A coupling is the size of eQVzz/h, for the isotope's tabulated quadrupole moment Q (Stone, IAEA, INDC(NDS)-0833, 2021). A site's number counts its element's sites in the structure's order.", "Spin–orbit coupling is left out, which can move the gradients at and beside U. In our tests it moved some heavy elements' by next to nothing, and Bi's in Bi₂Se₃ by over half.", "The gradients are those of the magnetic state, whose order, uneven filling of the orbitals or slight distortion can give a site a gradient or an asymmetry that the structure's symmetry forbids. Where it makes a site's atoms differ, the largest is given. An NQR line leaves out the hyperfine field of that order, which would split it.", "The remaining notes are on the crystal's structure and ground state.", "The ground state's moments on uranium are the spins alone, without the orbital moments that spin–orbit coupling brings. The real moments on uranium, and their order, may be quite different, or they may vanish.", "In our tests on UO₂, CeO₂ and CeF₃, the gap in r²SCAN+U was about 1 to 3 eV too narrow (against the measured gaps in Chen and Kaltsoyannis, J. Phys. Chem. C 126, 11426, 2022; Lukens et al., Chemical Science, 2023; and Itoh et al., Journal of Luminescence, 2009).", "With spin–orbit coupling a gap in r²SCAN+U is usually too narrow, so it needn't be nearer the real one than the gap without.", "r²SCAN+U can choose the wrong magnetic order, or give one to a crystal that really has none.", "With a U, an order of the f orbitals can distort a crystal far more than it really does."], "caution": "Some of these results are doubtful; see the notes after them.", "values": {"sites": {"Cs1": {"Vzz_1e21_V_per_m2": -1.66, "asymmetry": 0.06, "isotope": "133Cs", "quadrupole_coupling_size_MHz": 0.138, "highest_NQR_line_MHz": 0.03}, "Cs2": {"Vzz_1e21_V_per_m2": 2.64, "asymmetry": 0.91, "isotope": "133Cs", "quadrupole_coupling_size_MHz": 0.219, "highest_NQR_line_MHz": 0.043}, "K": {"Vzz_1e21_V_per_m2": -0.36, "asymmetry": 0.0, "Vzz_axis": "along b", "isotope": "39K", "quadrupole_coupling_size_MHz": 0.527, "highest_NQR_line_MHz": 0.263}, "U1": {"Vzz_1e21_V_per_m2": null}, "U2": {"Vzz_1e21_V_per_m2": null}, "O1": {"Vzz_1e21_V_per_m2": 1.71, "asymmetry": 0.02, "isotope": "17O", "quadrupole_coupling_size_MHz": 1.06, "highest_NQR_line_MHz": 0.318}, "O2": {"Vzz_1e21_V_per_m2": 3.32, "asymmetry": 0.0, "isotope": "17O", "quadrupole_coupling_size_MHz": 2.05, "highest_NQR_line_MHz": 0.616}, "O3": {"Vzz_1e21_V_per_m2": 0.099, "asymmetry": 0.36, "isotope": "17O", "quadrupole_coupling_size_MHz": 0.061, "highest_NQR_line_MHz": 0.018}, "O4": {"Vzz_1e21_V_per_m2": 1.96, "asymmetry": 0.63, "isotope": "17O", "quadrupole_coupling_size_MHz": 1.21, "highest_NQR_line_MHz": 0.342}}}, "structure": {"cell": {"a": 6.147, "b": 23.745, "c": 6.147}, "sites": [["Cs", "4c", 0, 0.0582, 0.25], ["Cs", "4c", 0, 0.4414, 0.25], ["K", "4c", 0, 0.25, 0.25], ["U", "4c", 0, 0.6607, 0.25], ["U", "4c", 0, 0.8406, 0.25], ["O", "4c", 0, 0.5786, 0.25], ["O", "4c", 0, 0.7482, 0.25], ["O", "4c", 0, 0.9237, 0.25], ["O", "16h", 0.2454, 0.3378, 0.5043]], "relaxed_in": "r²SCAN+U (U = 1 eV on uranium)", "starting_structure": "a calculated one from the Alexandria database"}, "ground_state": {"method": "r²SCAN+U", "program": "dft", "energy_above_hull_meV_per_atom": 28, "magnetic_order": "ferromagnetic"}, "notes_on_the_results": {"notes": ["In 10²¹ V/m², Vzz comes out as +13.4 (asymmetry 0.04) at U1 and −1.22 (asymmetry 0.37) at U2. That isn't given as a value, since the f shell may be partly filled, and this calculation can't be relied on for which of its orbitals are filled.", "Where the asymmetry is near 1, Vzz's sign and axis say little.", "The remaining notes are on the crystal's structure and ground state.", "The crystal's structure is within 0.1 Å of space group I4/mmm.", "The crystal's relaxation began in space group I4/mmm with 12 atoms in the primitive cell, and didn't keep that symmetry.", "The electrons with a U may settle in several states, and this is the lowest that a search found in this cell."]}, "run_times": {"this_property": ["r²SCAN+U single point with electric field gradients (24 atoms, 100 k-points, spin-polarised): 98 s on 16 vCPUs (Intel Xeon)."]}}